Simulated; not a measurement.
{"formula": "Ba5ZnI4", "space_group": "I4/m", "property": "Bader charges", "method": {"name": "r²SCAN+rVV10, with Bader's analysis of the density", "program": "our DFT code", "known_error": "In our tests on over 100 crystals, our DFT code's and VASP's mean charges of an element differed by 0.01 e in the median, and by about 0.3 e at most, in perchlorates, where our DFT code's match a calculation with all the electrons."}, "notes": ["A Bader charge is not an oxidation state: in a salt it's usually smaller, and in an alloy it also counts how the atoms share the space.", "Our own script averages the atoms' charges, and gives any maximum of the density on a bond between two like atoms of a non-metal or metalloid to those atoms.", "Electrons between the atoms, as in an electride, count as an atom's unless the density has a maximum there.", "The values leave out spin–orbit coupling.", "The remaining notes are on the crystal's structure and ground state.", "Without a U, r²SCAN+rVV10 can turn an insulating oxide or halide with moments into a metal.", "r²SCAN+rVV10 can give a metal moments that are too large, or that the real one lacks, and can choose the wrong order."], "caution": "The crystal's structure or ground state is in some doubt; see the notes after the results.", "structure": {"cell": {"a": 10.987, "c": 6.964}, "sites": [["Ba", "2a", 0, 0, 0], ["Ba", "8h", 0.2187, 0.3999, 0], ["Zn", "2b", 0, 0, 0.5], ["I", "8h", 0.0915, 0.691, 0]], "relaxed_in": "r²SCAN+rVV10", "starting_structure": "a calculated one from the Alexandria database"}, "values": {"mean_charges_e": {"Ba": 1.17, "Zn": -1.83, "I": -1.0}, "mean_basin_volumes_Å3": {"Ba": 32.6, "Zn": 53.0, "I": 51.1}}, "ground_state": {"method": "r²SCAN+rVV10", "program": "our DFT code", "energy_above_hull_meV_per_atom": 0, "magnetic_order": "antiferromagnetic"}, "notes_on_the_results": {"notes": ["The remaining notes are on the crystal's structure and ground state.", "In its magnetic order, a distortion shifts atoms by up to 0.02 Å, which is averaged out in the structure that is given."]}, "run_times": {"this_property": ["Our DFT code, r²SCAN+rVV10 single point with Bader charges (20 atoms, 128 k-points, spin-polarised): 6.5 min on 16 vCPUs (Intel Xeon)."]}}